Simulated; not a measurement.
{"film": "amorphous InGaZnO₄ (cooled at 3 K/ps)", "defect": "one H in an oxygen vacancy", "series": "Single H atoms in oxygen vacancies in amorphous InGaZnO₄ (cooled at 3 K/ps), from site to site", "method": "Plane-wave PAW DFT in our DFT code, at the one k-point (¼, ¼, ¼) and at the film's own fixed lattice. r²SCAN found the structures, with the middle of a smooth cutoff at 330 eV in the searches and then at 540 eV. HSE06, DD-PBE0 and HISS are single points at those structures, at 510 eV. DD-PBE0 has 1/ε∞ = 0.275 of exact exchange, by the film's calculated ε∞, and HISS is a double range-separated hybrid. An even number of electrons was relaxed without spin, and then tested for a lower magnetic state in r²SCAN, but in the hybrids only at saddles with a narrow gap. \"HSE06, relaxed\" is no single point, but has each structure converged again in HSE06. At each charge DFT relaxed starting structures about the site, and for a full shell that stayed there a learned potential proposed more. The lowest form at the site was taken, which needn't be the lowest in the cell. Where hops were searched, it then settled, step by step, into any lower minimum that it reaches with its electrons kept, either over less than 0.2 eV or, if that minimum is no hop away, by a way no higher than its lowest hop. Values are for the settled form unless they say otherwise. Only forms with the H on metal were searched, and a hydroxyl beside trapped electrons may lie lower. Further electrons count as the defect's if a metal within 4.2 Å of the H has a good share of them, so their trap may be a new bond beside it. Some starts at −1 moved metals or an O by 1 to 3 Å to make room for one, and how fast such a form arises is unknown. The learned potential followed up only the first round of those starts, and only where that gave a new or lower form. A formation energy has the Fermi level at the conduction edge, counts O from ½O₂ and H from ½H₂ at rest, and has Kumagai and Oba's correction for a charge's images. A level (q/q′) is the Fermi level at which those charges tie. Levels are counted from the same method's conduction edge in the perfect cell, with its atoms at rest, so a negative one is in the gap and a positive one in the band. That edge is at Γ, from a 2×2×2 mesh. Electrons that spread over more than a quarter of the atoms are the band's, and give no value. Atoms' shares and charges, lengths and harmonic wavenumbers are r²SCAN's. A free energy adds the ideal gas and three modes for each atom that comes or goes, and no other change in the film's vibrations or edges. To see whether the glass itself had relaxed, each full shell's form was undone, with any missing O put back in the best of up to 25 holes. A form one hop away wasn't, and may include such a gain. It's the end of one of the lowest few hops, and others may end lower. In, Ga and Zn count as bonded to O within 2.65, 2.35 and 2.5 Å, and to H within 2.45, 2.2 and 2.25. A bond to O is broken or made if it passes that by 0.15 Å on both sides. Coordinates are in Å from the O, the vacant site, the H or the middle of two H.", "film's_making": "The film is modelled by 8 cubic, periodic and stoichiometric cells of 168 atoms, with no surface and no hydrogen of their own. A learned potential cooled each from a melt, at 3 K/ps from 1,900 to 700 K, at no pressure. r²SCAN relaxed the cells to zero pressure, though a cube keeps a shear stress of about 1 GPa, and aged them: it put a vacancy (neutral, and +2) or a proton at each O, or a hydride beside each metal atom, relaxed, undid that and relaxed again, and kept any form that was over 0.04 eV lower with no O–O or metal–metal bond. A wider search can still find lower ones. A sputtered or ALD film isn't made so, and its structure may differ.", "known_errors": "At 34 sites r²SCAN's search was repeated with twice the effort and another seed. Of their 60 forms, 49 kept their energy within 0.05 eV. Seven came out lower, by up to 0.4 eV (about 30% of r²SCAN's gap), and four higher, by up to 0.75. Forms in five compositions were relaxed again in cells eight times as large, in r²SCAN at the lower cutoff and with no new search. Some bare vacancies then gave their electrons to the band, and fell by 0.4 to 1.5 eV (30% of r²SCAN's gap or more), so the small cell can hold forms that a film wouldn't. They were all three neutral ones whose filled level lay within 0.3 eV of the conduction edge, three of 13 from there to 0.7, and seven of nine at +1 within 0.6, but none of 13 deeper forms. With electrons kept at the defect, 39 levels moved by 0.05 eV (root mean square; 4% of that gap), and 81 formation energies by 0.06, but 20 others, in which more than five atoms move over 0.5 Å, by 0.18 (15%). At the same structures, 16 r²SCAN levels differed in VASP by 0.04 eV, and 40 formation energies by 0.07 (root mean squares; 3 and 5% of the gap). From each method's conduction edge, 29 levels lay on average 0.57 eV higher in r²SCAN than in the RPA with G₀W₀'s edge, and 0.40 higher in HSE06 (19 and 14% of G₀W₀'s gap). DD-PBE0's and HISS's differed from the RPA's by 2 and 5% of it (root mean squares), though their gaps are 17% wider. Those tests were made before starts that rearrange the film were added at −1. With about twice the starts, that form's energy then stayed within 0.05 eV at 11 of 16 sites, fell at two, by up to 0.7 eV (about half of r²SCAN's gap), and rose at three, by up to 0.5. In cells eight times as large, 20 forms with two electrons trapped beside one H were relaxed again too. Five of the nine whose filled level lay over r²SCAN's conduction edge or within 0.3 eV of it gave them to the band, but none of 11 deeper ones. With their electrons kept, their levels moved by 0.05 eV (root mean square; 3% of r²SCAN's gap). ", "lab_check": "We found no measured thermodynamic level or formation energy of this defect in an amorphous film, so those and their trends with composition are unchecked. In crystalline ZnO, r²SCAN makes H on an O site a shallow donor, as is observed. Five of hydrogen's harmonic wavenumbers in crystalline ZnO and In₂O₃ were 5.3% from measured ones in r²SCAN (root mean square, with the stretches' anharmonicity taken out), which just misses our bar of 5%. This defect's two were 8% low and 5% high. HSE06's gap of amorphous InGaZnO₄ is 21% under measured ones, and DD-PBE0's and HISS's are 8 to 9% over.", "cell": {"atoms": "In24 Ga24 Zn24 O96", "side_Å": 12.76, "film's_density_g/cm³": 5.88}, "site": "cell 4, site 108 (GaZn3), an O that was chosen at random, apart from its cell's others", "that_O_in_the_perfect_film": {"its_metals_(and_how_many_O_each_has)": "Ga at 1.85 Å (4 O), Zn at 2.03 Å (4 O), Zn at 2.07 Å (4 O), Zn at 2.09 Å (4 O)", "Bader_charge_e": -1.3, "electron's_potential_energy_over_the_mean_at_O_eV": -0.24, "atoms_within_3.5_Å_xyz": "O 0.00 0.00 0.00; Ga -0.53 0.47 1.71; Zn -0.67 -1.79 -0.67; Zn -0.49 1.12 -1.67; Zn 1.78 -1.08 0.11; O 2.02 -0.99 -1.79; O 0.67 -2.75 0.62; O -1.32 -1.13 2.33; O -2.22 1.61 -1.05; O 1.16 2.05 -2.06; O 0.80 0.90 2.91; O -2.56 -1.65 -1.07; O -0.92 -0.29 -3.08; O -1.82 1.66 2.17; O 2.84 -0.92 1.71; Ga -3.34 0.16 -0.87; O 3.12 1.38 -0.54"}, "cell's_gap_eV": {"r²SCAN": 1.55, "HSE06": 2.65, "DD-PBE0": 3.59, "HISS": 3.59, "HSE06, relaxed": 2.69}, "calculated_static_permittivity_in_the_correction": 12.8, "charges": [{"charge": "+1", "starting_structures": "27", "hydrogen_is": "H on metal", "hydrogen": [{"nearest_O_Å": 2.717, "its_metals": "Ga at 1.63 Å (3 O), Zn at 1.97 Å (3 O)", "Bader_charge_e": -0.43}], "from_the_chosen_site_Å": 0.24, "film's_change": {"furthest_move": "Zn by 1.02 Å", "move_over_0.5_Å": "3 Zn and 1 O", "bonds_broken": "1 Zn–O", "bonds_made": "3 Zn–O"}, "atoms_within_3.5_Å_xyz": "H 0.00 0.00 0.00; Ga -0.34 0.40 1.54; Zn -0.32 -1.76 -0.84; O -1.10 -1.21 2.17; O -1.98 1.64 -1.28; O 0.92 -2.75 0.41; O 2.13 -1.07 -1.85; O 0.98 0.85 2.72; O -2.25 -1.65 -1.15; O -1.66 1.57 2.00; Zn 2.56 -1.67 -0.05; Zn -0.60 1.71 -2.59; Ga -3.03 0.14 -1.04; O 1.31 1.99 -2.21; O -0.80 -0.18 -3.38", "H's_wavenumbers_cm⁻¹": [1583, 768, 646], "formation_energy_eV": {"r²SCAN": 3.08, "HSE06": 3.12, "DD-PBE0": 3.55, "HISS": 3.81, "HSE06, relaxed": 3.14}, "of_which_the_images'_correction_in_r²SCAN_eV": 0.1, "to_add_for_a_free_energy_eV": {"for its O, against 0.2 bar of O₂": {"100 °C": -0.39}, "for its H, against 0.05 bar of H₂": {"100 °C": 0.3}, "note": "Those two gases can't be in equilibrium together. In H₂, water sets a far lower potential for O, which wasn't calculated."}}, {"charge": "0", "starting_structures": "6, of which 4 gave electrons to the conduction band", "hydrogen_is": "H on metal", "hydrogen": [{"nearest_O_Å": 2.14, "its_metals": "Zn at 1.52 Å (3 O), Zn at 2.11 Å (4 O)", "Bader_charge_e": -0.39}], "trapped_electrons": {"of_the_highest_filled_level": "Zn with 3 O has 22% (and gains 0.28 e), In with 4 O has 18% (and gains 0.28 e)", "closest_of_those_metals": "Zn–In at 3.49 Å, against 3.50 in the perfect film"}, "from_the_chosen_site_Å": 0.94, "film's_change": {"furthest_move": "O by 3.72 Å", "move_over_0.5_Å": "1 O, 2 Zn and 1 In", "bonds_broken": "2 In–O and 2 Zn–O", "bonds_made": "1 In–O, 1 Ga–O and 3 Zn–O"}, "trapped_electrons'_Kohn–Sham_level_eV": {"r²SCAN": -0.18, "HSE06": -0.64, "DD-PBE0": -1.46, "HISS": -1.12, "HSE06, relaxed": -0.65}, "formation_energy_eV": {"r²SCAN": 5.47, "HSE06": 5.39, "DD-PBE0": 5.43, "HISS": 5.78, "HSE06, relaxed": 5.38}}, {"charge": "−1", "starting_structures": "66, of which 41 gave electrons to the conduction band, 3 went to another place or bonding and 1 trapped their charge elsewhere in the film", "hydrogen_is": "H on metal", "hydrogen": [{"nearest_O_Å": 2.446, "its_metals": "Zn at 1.58 Å (3 O), Ga at 1.99 Å (4 O)", "Bader_charge_e": -0.46}], "trapped_electrons": {"of_the_highest_filled_level": "In with 3 O has 17% (and gains 0.62 e), Ga with 3 O has 15% (and gains 0.56 e)", "closest_of_those_metals": "In–Ga at 2.60 Å, against 4.25 in the perfect film"}, "from_the_chosen_site_Å": 1.03, "film's_change": {"furthest_move": "In by 1.69 Å", "move_over_0.5_Å": "1 In, 2 Zn, 1 O and 1 Ga", "bonds_broken": "2 In–O", "bonds_made": "2 Zn–O"}, "atoms_within_3.5_Å_xyz": "H 0.00 0.00 0.00; Zn 0.40 -1.47 -0.43; Ga -1.89 0.38 -0.49; O -1.09 2.04 -0.79; O -1.64 -1.57 -0.94; Ga 0.61 0.86 2.30; O -0.20 -0.78 2.78; In 1.96 2.09 0.46; O -2.78 0.28 1.08; O -0.14 0.13 -3.01; Zn 0.08 2.02 -2.30; O 1.66 -2.48 0.92; Zn -2.06 -1.10 2.24; O 2.86 -0.82 -1.38; O 1.98 2.15 -1.67; O -0.83 1.93 2.68; O 1.03 -2.80 -1.65", "H's_wavenumbers_cm⁻¹": [1678, 855, 559], "trapped_electrons'_Kohn–Sham_level_eV": {"r²SCAN": -0.58, "HSE06": -1.25, "DD-PBE0": -2.11, "HISS": -1.88, "HSE06, relaxed": -1.27}, "formation_energy_eV": {"r²SCAN": 5.17, "HSE06": 4.8, "DD-PBE0": 4.45, "HISS": 4.87, "HSE06, relaxed": 4.77}, "of_which_the_images'_correction_in_r²SCAN_eV": 0.09, "to_add_for_a_free_energy_eV": {"for its O, against 0.2 bar of O₂": {"100 °C": -0.39}, "for its H, against 0.05 bar of H₂": {"100 °C": 0.31}, "note": "Those two gases can't be in equilibrium together. In H₂, water sets a far lower potential for O, which wasn't calculated."}}], "level_(+1/−1)_from_the_conduction_edge_eV": {"r²SCAN": 1.04, "HSE06": 0.84, "DD-PBE0": 0.45, "HISS": 0.53, "HSE06, relaxed": 0.81}, "stable_charge_at_the_conduction_edge,_before_any_hop": {"r²SCAN": "+1", "HSE06": "+1", "DD-PBE0": "+1", "HISS": "+1", "HSE06, relaxed": "+1"}, "those_methods_agree_on_it": true, "formation_energy_of_this_site's_vacancy_with_no_H,_before_any_settling_elsewhere,_by_charge_eV": {"+2": {"r²SCAN": 3.41, "HSE06": 3.59, "DD-PBE0": 4.44, "HISS": 4.78, "HSE06, relaxed": 3.64}, "0": {"r²SCAN": 4.1, "HSE06": 3.97, "DD-PBE0": 4.05, "HISS": 4.5, "HSE06, relaxed": 3.96}}, "energy_of_filling_it_from_H₂,_for_each_H,_with_electrons_at_the_conduction_edge_eV": {"from charge 0 to +1": {"r²SCAN": -1.01, "HSE06": -0.85, "DD-PBE0": -0.5, "HISS": -0.69, "HSE06, relaxed": -0.82}, "from charge +2 to +1": {"r²SCAN": -0.33, "HSE06": -0.47, "DD-PBE0": -0.89, "HISS": -0.97, "HSE06, relaxed": -0.5}}, "notes": ["At charge +1, the film doesn't go back once the defect is undone, but in r²SCAN stays 0.09 eV over where it began.", "At charge 0, in r²SCAN, the highest filled level lies over the conduction edge or within 0.6 eV of it, so in a larger cell the band may take its electrons."], "note_on_the_runs": "A run of rough relaxations has up to four, with the time of all and the steps of the longest.", "run_times": ["rough r²SCAN relaxations of a search, in our DFT code, 27 runs (168 atoms): 49 to 704 s each on 8 vCPUs (AMD EPYC, Intel Xeon).", "relaxations with a learned potential, and not DFT, 2 runs (168 atoms): 6 to 8 s each on one shared H100.", "rough r²SCAN relaxations of a search, in our DFT code, 27 runs (168 atoms): 185 to 1,387 s each on 4 vCPUs (AMD EPYC, Intel Xeon).", "r²SCAN relaxation and single point, in our DFT code, 5 runs (168 atoms): 226 to 610 s each on 8 vCPUs (AMD EPYC, Intel Xeon).", "single points in HSE06, DD-PBE0, HISS, with the search for lower states, in our DFT code, 2 runs (168 atoms): 42 to 43 s each on one H200.", "HSE06 relaxation and single point, in our DFT code, 2 runs (168 atoms): 19 to 20 s each on one H200.", "r²SCAN force constants by finite differences, in our DFT code, 3 runs (168 atoms): 236 to 287 s each on 8 vCPUs (AMD EPYC).", "single points in HSE06, DD-PBE0, HISS, with the search for lower states, in our DFT code, 2 runs (168 atoms): 41 to 153 s each on one H100.", "HSE06 relaxation and single point, in our DFT code, 2 runs (168 atoms): 22 to 49 s each on one H100.", "the molecule O₂ in each method, in our DFT code (2 atoms): 256 s on 8 vCPUs (AMD EPYC).", "the molecule H₂ in each method, in our DFT code (2 atoms): 149 s on 8 vCPUs (AMD EPYC).", "single points in r²SCAN, HSE06, DD-PBE0, HISS, with the search for lower states, in our DFT code (168 atoms): 173 s on one H200.", "single points in HSE06, with the search for lower states, in our DFT code (168 atoms): 38 s on one H200."]}